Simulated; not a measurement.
{"formula": "Ba3Rh2Zn4", "space_group": "C2/m", "property": "Bader charges", "method": {"name": "r²SCAN, with Bader's analysis of the density", "program": "our DFT code", "known_error": "In our tests on over 100 crystals, our DFT code's and VASP's mean charges of an element differed by 0.01 e in the median, and by about 0.3 e at most, in perchlorates, where our DFT code's match a calculation with all the electrons."}, "notes": ["Sites are numbered by element in the order of the structure's list, and are given only where an element's atoms differ by 0.05 e or more.", "A Bader charge is not an oxidation state: in a salt it's usually smaller, and in an alloy it also counts how the atoms share the space.", "Our own script averages the atoms' charges, and gives any maximum of the density on a bond between two like atoms of a non-metal or metalloid to those atoms.", "Electrons between the atoms, as in an electride, count as an atom's unless the density has a maximum there."], "structure": {"cell": {"a": 11.93, "b": 4.412, "c": 9.523, "beta": 110.74}, "sites": [["Ba", "2a", 0, 0, 0], ["Ba", "4i", 0.3889, 0, 0.3141], ["Rh", "4i", 0.3202, 0, 0.6941], ["Zn", "4i", 0.1622, 0, 0.4261], ["Zn", "4i", 0.274, 0, 0.9294]], "relaxed_in": "r²SCAN", "starting_structure": "a calculated one from the Alexandria database"}, "values": {"mean_charges_e": {"Ba": 1.15, "Rh": -1.13, "Zn": -0.29}, "charges_of_unlike_sites_e": {"Zn1": -0.14, "Zn2": -0.44}, "mean_basin_volumes_Å3": {"Ba": 29.0, "Rh": 28.1, "Zn": 22.8}}, "ground_state": {"method": "r²SCAN", "program": "our DFT code", "energy_above_hull_meV_per_atom": 93, "magnetic_order": "none"}, "run_times": {"this_property": ["Our DFT code, r²SCAN single point with Bader charges (9 atoms, 480 k-points): 29 s on 16 vCPUs (Intel Xeon)."]}}